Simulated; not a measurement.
{"series": "the passivants of one P vacancy (at P89, a vacancy of P) in a stack of Al₂O₃ on In-terminated InP(001), by the passivant", "what_changes": "the passivant", "about": "These values are gathered from the members' own records, and the series may have further members that aren't given here. A pair of members is compared in the methods that have both. The methods disagree on it if two put it in opposite orders, each by more than any stated margin, and it's otherwise too close to tell if one is within that margin. Signs are counted likewise. A percentage is null where the mean size is within the margin. Agreement between methods doesn't show that they're right.", "quantities": [{"quantity": "the binding energy against the free atoms or radicals, in eV, with the Fermi level at mid-gap in InP", "methods_and_checks": ["Plane-wave PAW DFT, with waves that fade out about a cutoff of 510 eV and end at 561, the one k-point (¼, ¼, ¼) and 0.01 eV of Gaussian smearing. The meta-GGA r²SCAN and the screened hybrid HSE06 each relaxed all the atoms, at a fixed lattice. The learned potential PET-MAD proposed the forms. Each defect is in its lowest held charge, and a group such as OH is whole unless a note says otherwise. A layer's band edges are calculated apart, in the same functional on a k-mesh, and lined up by the potential at its inner atoms. They are the bulk material's, and lack a thin layer's confinement, though a monolayer's are those of the lone sheet. A crystal's have r²SCAN's shift from spin–orbit coupling, which nothing else has, and a glass's lie in the tails of its bands. Against 10 measured activation energies of H₂'s reaction with dangling bonds and of the H's loss, with zero-point terms, HSE06 was 0.35 eV off on average (16% of their size). That missed our marks, but beat predicting no change between like cases. The others' mean misses were: HISS 0.36 eV (17%), r²SCAN 0.39 eV (18%). At the Si and Ge of a channel, its barriers counted from H₂ in the gas were on average 0.33 eV too low (21%), and its energies to free an H atom 0.48 eV too high (18%). Some of the measured barriers count from H₂ dissolved in the oxide, which could move that first error by 0.1 eV (6%) either way. Those are all in Si, SiGe, SiC or SiO₂, and no other material's, passivant's or step's energy was checked. r²SCAN's anharmonic X–H stretches were on average 2.6% from 12 measured ones, some of them on free surfaces. That failed our check, as it did no better between like cases than predicting no change. Against 10 measured levels of dangling bonds at Si and SiC under SiO₂, HSE06 was 0.58 eV off on average (28% of the gap). That failed our check, as it did no better between like cases than predicting no change. On Si its +1/0 levels were on average 0.31 eV too low (28%), and its 0/−1 levels 0.13 eV too high (12%). On SiC those of a C adatom over a second-layer C, which may not be the measured centre, were 2.01 eV too high (62%). Against 46 measured levels of main-group defects in bulk crystals, placed in the middle of such stacks' channels, HSE06 gave a value for 43, and was 0.13 eV off on average (7% of the gap). That missed our marks, but beat predicting no change between like cases. Against 24 measured levels of transition metals placed likewise, HSE06 was 0.18 eV off on average (13% of the gap). That passed our check. Against 9 measured levels in insulators, which are less surely assigned, HSE06 gave a value for 7, and was 0.54 eV off on average (8% of the insulator's calculated gap), mostly too low. That missed our marks, but beat predicting no change between like cases. Against 36 measured valence offsets at insulators, HSE06 was 0.73 eV off on average (36% of their size), mostly too low. That missed our marks, but beat predicting no change between like cases. HSE06's isotropic hyperfine couplings were a median of 22% from 9 measured ones. That missed our marks, but beat predicting no change between like cases. For Al₂O₃ on In-terminated InP(001), the HSE06 barrier for electrons from the valence edge of InP into amorphous Al₂O₃, as a mean over its interfaces, is 0.16 eV (4%) over the median of 2 laboratories' measurements, which span 0.6 eV. On Al₂O₃ on In-terminated InP(001): The disorder of so small a cell leaves a built-in field of about 0.5 V/nm in the film, in HSE06, which shifts its levels with depth."], "members": [{"member": "2 F", "note": "At mid-gap HSE06 has the charge +1 when bare, and +1 with the passivant. Bare: In HSE06 these atoms have left their sites in the clean stack, by up to 1.7 Å: in charge +1, 0 and −1, In99. The energies and levels of such a charge include that rearrangement. Bare: In charge +1 the atoms ended in different forms in HSE06 and r²SCAN, so part of their difference is one of structure. With the passivant: In HSE06's charge −1 the stack has rebonded well beyond the defect, and an atom over 5 Å away has moved by over 1 Å. Its energy and levels include that rearrangement.", "HSE06": 8.83, "HISS": 9.06, "r²SCAN": 9.4}, {"member": "2 H", "note": "At mid-gap HSE06 has the charge +1 when bare, and +1 with the passivant. In HSE06's charge +3 the passivant has left the defect's own atoms, and bonds to P94 and P96. In HSE06's charge +2 the passivant has left the defect's own atoms, and bonds to P94 and P96. In HSE06's charge +1 the passivant has left the defect's own atoms, and bonds to P94 and P96. In HSE06's charge 0 the passivant has left the defect's own atoms, and bonds to P94 and P96. In HSE06's charge −1 the passivant has left the defect's own atoms, and bonds to P94 and P96. Bare: In HSE06 these atoms have left their sites in the clean stack, by up to 1.7 Å: in charge +1, 0 and −1, In99. The energies and levels of such a charge include that rearrangement. Bare: In charge +1 the atoms ended in different forms in HSE06 and r²SCAN, so part of their difference is one of structure. With the passivant: In HSE06 these atoms have left their sites in the clean stack, by up to 1.7 Å: in charge +3, +2, +1, 0 and −1, In99. The energies and levels of such a charge include that rearrangement. With the passivant: In charge +2 the atoms ended in different forms in HSE06 and r²SCAN, so part of their difference is one of structure.", "HSE06": 5.05, "HISS": 5.14, "r²SCAN": 5.14}, {"member": "F", "note": "At mid-gap HSE06 has the charge +1 when bare, and 0 with the passivant. Bare: In HSE06 these atoms have left their sites in the clean stack, by up to 1.7 Å: in charge +1, 0 and −1, In99. The energies and levels of such a charge include that rearrangement. Bare: In charge +1 the atoms ended in different forms in HSE06 and r²SCAN, so part of their difference is one of structure. With the passivant: In HSE06 these atoms have left their sites in the clean stack, by up to 1.6 Å: in charge +1, −1 and −2, F263 and In99; in charge 0, In99. The energies and levels of such a charge include that rearrangement. With the passivant: In HSE06's charge 0, −1 and −2 the stack has rebonded well beyond the defect, and an atom over 5 Å away has moved by over 1 Å. Its energy and levels include that rearrangement.", "HSE06": 4.73, "HISS": 4.81, "r²SCAN": 5.12}, {"member": "H", "note": "At mid-gap HSE06 has the charge +1 when bare, and +2 with the passivant. In HSE06's charge +4 the passivant has left the vacancy's neighbours, and bonds only to O111. That charge's energies and levels are those of the open vacancy with the passivant beside it. In HSE06's charge +2 the passivant has left the vacancy's neighbours, and bonds only to O113. That charge's energies and levels are those of the open vacancy with the passivant beside it. In HSE06's charge +1 the passivant has left the vacancy's neighbours, and bonds only to O113. That charge's energies and levels are those of the open vacancy with the passivant beside it. Bare: In HSE06 these atoms have left their sites in the clean stack, by up to 1.7 Å: in charge +1, 0 and −1, In99. The energies and levels of such a charge include that rearrangement. Bare: In charge +1 the atoms ended in different forms in HSE06 and r²SCAN, so part of their difference is one of structure. With the passivant: In HSE06 these atoms have left their sites in the clean stack, by up to 1.7 Å: in charge +4, +2, +1, 0, −1 and −2, In99. The energies and levels of such a charge include that rearrangement. With the passivant: In charge 0 the atoms ended in different forms in HSE06 and r²SCAN, so part of their difference is one of structure. With the passivant: In HSE06's charge −2 the stack has rebonded well beyond the defect, and an atom over 5 Å away has moved by over 1 Å. Its energy and levels include that rearrangement. ", "HSE06": 2.52, "HISS": 2.49, "r²SCAN": 2.41}, {"member": "N", "note": "At mid-gap HSE06 has the charge +1 when bare, and 0 with the passivant. Bare: In HSE06 these atoms have left their sites in the clean stack, by up to 1.7 Å: in charge +1, 0 and −1, In99. The energies and levels of such a charge include that rearrangement. Bare: In charge +1 the atoms ended in different forms in HSE06 and r²SCAN, so part of their difference is one of structure.", "HSE06": 4.84, "HISS": 4.59, "r²SCAN": 5.15}, {"member": "O", "note": "At mid-gap HSE06 has the charge +1 when bare, and +1 with the passivant. Bare: In HSE06 these atoms have left their sites in the clean stack, by up to 1.7 Å: in charge +1, 0 and −1, In99. The energies and levels of such a charge include that rearrangement. Bare: In charge +1 the atoms ended in different forms in HSE06 and r²SCAN, so part of their difference is one of structure. With the passivant: In HSE06 these atoms have left their sites in the clean stack, by up to 1.6 Å: in charge +1 and −1, In99. The energies and levels of such a charge include that rearrangement. With the passivant: In charge +1 the atoms ended in different forms in HSE06 and r²SCAN, so part of their difference is one of structure.", "HSE06": 5.32, "HISS": 5.33, "r²SCAN": 5.65}], "agreement": {"margin": 0.05, "all methods": {"on_each_member's_sign": {"agree": 6, "disagree": 0}, "on_each_pair's_order": {"agree": 12, "disagree": 1, "too_close_to_tell": 2}}, "HISS against HSE06": {"on_each_member's_sign": {"agree": 6, "disagree": 0}, "on_each_pair's_order": {"agree": 14, "disagree": 1}, "mean_difference": 0.0217, "mean_absolute_difference_as_percent_of_the_mean_size": 2.2, "mean_absolute_difference_in_changes_between_members_as_percent_of_their_mean_size": 8.4}, "r²SCAN against HSE06": {"on_each_member's_sign": {"agree": 6, "disagree": 0}, "on_each_pair's_order": {"agree": 12, "disagree": 0, "too_close_to_tell": 3}, "mean_difference": 0.263, "mean_absolute_difference_as_percent_of_the_mean_size": 5.8, "mean_absolute_difference_in_changes_between_members_as_percent_of_their_mean_size": 12.9}}}, {"quantity": "the energy that passivation takes up, in eV, with atoms exchanged with their elements and the Fermi level at mid-gap in InP", "methods_and_checks": ["Plane-wave PAW DFT, with waves that fade out about a cutoff of 510 eV and end at 561, the one k-point (¼, ¼, ¼) and 0.01 eV of Gaussian smearing. The meta-GGA r²SCAN and the screened hybrid HSE06 each relaxed all the atoms, at a fixed lattice. The learned potential PET-MAD proposed the forms. Each defect is in its lowest held charge, and a group such as OH is whole unless a note says otherwise. A layer's band edges are calculated apart, in the same functional on a k-mesh, and lined up by the potential at its inner atoms. They are the bulk material's, and lack a thin layer's confinement, though a monolayer's are those of the lone sheet. A crystal's have r²SCAN's shift from spin–orbit coupling, which nothing else has, and a glass's lie in the tails of its bands. Against 10 measured activation energies of H₂'s reaction with dangling bonds and of the H's loss, with zero-point terms, HSE06 was 0.35 eV off on average (16% of their size). That missed our marks, but beat predicting no change between like cases. The others' mean misses were: HISS 0.36 eV (17%), r²SCAN 0.39 eV (18%). At the Si and Ge of a channel, its barriers counted from H₂ in the gas were on average 0.33 eV too low (21%), and its energies to free an H atom 0.48 eV too high (18%). Some of the measured barriers count from H₂ dissolved in the oxide, which could move that first error by 0.1 eV (6%) either way. Those are all in Si, SiGe, SiC or SiO₂, and no other material's, passivant's or step's energy was checked. r²SCAN's anharmonic X–H stretches were on average 2.6% from 12 measured ones, some of them on free surfaces. That failed our check, as it did no better between like cases than predicting no change. Against 10 measured levels of dangling bonds at Si and SiC under SiO₂, HSE06 was 0.58 eV off on average (28% of the gap). That failed our check, as it did no better between like cases than predicting no change. On Si its +1/0 levels were on average 0.31 eV too low (28%), and its 0/−1 levels 0.13 eV too high (12%). On SiC those of a C adatom over a second-layer C, which may not be the measured centre, were 2.01 eV too high (62%). Against 46 measured levels of main-group defects in bulk crystals, placed in the middle of such stacks' channels, HSE06 gave a value for 43, and was 0.13 eV off on average (7% of the gap). That missed our marks, but beat predicting no change between like cases. Against 24 measured levels of transition metals placed likewise, HSE06 was 0.18 eV off on average (13% of the gap). That passed our check. Against 9 measured levels in insulators, which are less surely assigned, HSE06 gave a value for 7, and was 0.54 eV off on average (8% of the insulator's calculated gap), mostly too low. That missed our marks, but beat predicting no change between like cases. Against 36 measured valence offsets at insulators, HSE06 was 0.73 eV off on average (36% of their size), mostly too low. That missed our marks, but beat predicting no change between like cases. HSE06's isotropic hyperfine couplings were a median of 22% from 9 measured ones. That missed our marks, but beat predicting no change between like cases. For Al₂O₃ on In-terminated InP(001), the HSE06 barrier for electrons from the valence edge of InP into amorphous Al₂O₃, as a mean over its interfaces, is 0.16 eV (4%) over the median of 2 laboratories' measurements, which span 0.6 eV. On Al₂O₃ on In-terminated InP(001): The disorder of so small a cell leaves a built-in field of about 0.5 V/nm in the film, in HSE06, which shifts its levels with depth."], "members": [{"member": "2 F", "note": "At mid-gap HSE06 has the charge +1 when bare, and +1 with the passivant. Bare: In HSE06 these atoms have left their sites in the clean stack, by up to 1.7 Å: in charge +1, 0 and −1, In99. The energies and levels of such a charge include that rearrangement. Bare: In charge +1 the atoms ended in different forms in HSE06 and r²SCAN, so part of their difference is one of structure. With the passivant: In HSE06's charge −1 the stack has rebonded well beyond the defect, and an atom over 5 Å away has moved by over 1 Å. Its energy and levels include that rearrangement.", "HSE06": -7.27, "HISS": -7.76, "r²SCAN": -7.69}, {"member": "2 H", "note": "At mid-gap HSE06 has the charge +1 when bare, and +1 with the passivant. In HSE06's charge +3 the passivant has left the defect's own atoms, and bonds to P94 and P96. In HSE06's charge +2 the passivant has left the defect's own atoms, and bonds to P94 and P96. In HSE06's charge +1 the passivant has left the defect's own atoms, and bonds to P94 and P96. In HSE06's charge 0 the passivant has left the defect's own atoms, and bonds to P94 and P96. In HSE06's charge −1 the passivant has left the defect's own atoms, and bonds to P94 and P96. Bare: In HSE06 these atoms have left their sites in the clean stack, by up to 1.7 Å: in charge +1, 0 and −1, In99. The energies and levels of such a charge include that rearrangement. Bare: In charge +1 the atoms ended in different forms in HSE06 and r²SCAN, so part of their difference is one of structure. With the passivant: In HSE06 these atoms have left their sites in the clean stack, by up to 1.7 Å: in charge +3, +2, +1, 0 and −1, In99. The energies and levels of such a charge include that rearrangement. With the passivant: In charge +2 the atoms ended in different forms in HSE06 and r²SCAN, so part of their difference is one of structure.", "HSE06": -0.52, "r²SCAN": -0.47}, {"member": "F", "note": "At mid-gap HSE06 has the charge +1 when bare, and 0 with the passivant. Bare: In HSE06 these atoms have left their sites in the clean stack, by up to 1.7 Å: in charge +1, 0 and −1, In99. The energies and levels of such a charge include that rearrangement. Bare: In charge +1 the atoms ended in different forms in HSE06 and r²SCAN, so part of their difference is one of structure. With the passivant: In HSE06 these atoms have left their sites in the clean stack, by up to 1.6 Å: in charge +1, −1 and −2, F263 and In99; in charge 0, In99. The energies and levels of such a charge include that rearrangement. With the passivant: In HSE06's charge 0, −1 and −2 the stack has rebonded well beyond the defect, and an atom over 5 Å away has moved by over 1 Å. Its energy and levels include that rearrangement.", "HSE06": -3.95, "HISS": -4.16, "r²SCAN": -4.26}, {"member": "H", "note": "At mid-gap HSE06 has the charge +1 when bare, and +2 with the passivant. In HSE06's charge +4 the passivant has left the vacancy's neighbours, and bonds only to O111. That charge's energies and levels are those of the open vacancy with the passivant beside it. In HSE06's charge +2 the passivant has left the vacancy's neighbours, and bonds only to O113. That charge's energies and levels are those of the open vacancy with the passivant beside it. In HSE06's charge +1 the passivant has left the vacancy's neighbours, and bonds only to O113. That charge's energies and levels are those of the open vacancy with the passivant beside it. Bare: In HSE06 these atoms have left their sites in the clean stack, by up to 1.7 Å: in charge +1, 0 and −1, In99. The energies and levels of such a charge include that rearrangement. Bare: In charge +1 the atoms ended in different forms in HSE06 and r²SCAN, so part of their difference is one of structure. With the passivant: In HSE06 these atoms have left their sites in the clean stack, by up to 1.7 Å: in charge +4, +2, +1, 0, −1 and −2, In99. The energies and levels of such a charge include that rearrangement. With the passivant: In charge 0 the atoms ended in different forms in HSE06 and r²SCAN, so part of their difference is one of structure. With the passivant: In HSE06's charge −2 the stack has rebonded well beyond the defect, and an atom over 5 Å away has moved by over 1 Å. Its energy and levels include that rearrangement. ", "HSE06": -0.26, "HISS": -0.23, "r²SCAN": -0.08}, {"member": "N", "note": "At mid-gap HSE06 has the charge +1 when bare, and 0 with the passivant. Bare: In HSE06 these atoms have left their sites in the clean stack, by up to 1.7 Å: in charge +1, 0 and −1, In99. The energies and levels of such a charge include that rearrangement. Bare: In charge +1 the atoms ended in different forms in HSE06 and r²SCAN, so part of their difference is one of structure.", "HSE06": 0.07, "HISS": 0.1}, {"member": "O", "note": "At mid-gap HSE06 has the charge +1 when bare, and +1 with the passivant. Bare: In HSE06 these atoms have left their sites in the clean stack, by up to 1.7 Å: in charge +1, 0 and −1, In99. The energies and levels of such a charge include that rearrangement. Bare: In charge +1 the atoms ended in different forms in HSE06 and r²SCAN, so part of their difference is one of structure. With the passivant: In HSE06 these atoms have left their sites in the clean stack, by up to 1.6 Å: in charge +1 and −1, In99. The energies and levels of such a charge include that rearrangement. With the passivant: In charge +1 the atoms ended in different forms in HSE06 and r²SCAN, so part of their difference is one of structure.", "HSE06": -2.61, "HISS": -2.8, "r²SCAN": -2.82}]}, {"quantity": "the level +1/0 with the passivant, in eV over the valence edge of InP", "methods_and_checks": ["Plane-wave PAW DFT, with waves that fade out about a cutoff of 510 eV and end at 561, the one k-point (¼, ¼, ¼) and 0.01 eV of Gaussian smearing. The meta-GGA r²SCAN and the screened hybrid HSE06 each relaxed all the atoms, at a fixed lattice. The learned potential PET-MAD proposed the forms. Each defect is in its lowest held charge, and a group such as OH is whole unless a note says otherwise. A layer's band edges are calculated apart, in the same functional on a k-mesh, and lined up by the potential at its inner atoms. They are the bulk material's, and lack a thin layer's confinement, though a monolayer's are those of the lone sheet. A crystal's have r²SCAN's shift from spin–orbit coupling, which nothing else has, and a glass's lie in the tails of its bands. Against 10 measured activation energies of H₂'s reaction with dangling bonds and of the H's loss, with zero-point terms, HSE06 was 0.35 eV off on average (16% of their size). That missed our marks, but beat predicting no change between like cases. The others' mean misses were: HISS 0.36 eV (17%), r²SCAN 0.39 eV (18%). At the Si and Ge of a channel, its barriers counted from H₂ in the gas were on average 0.33 eV too low (21%), and its energies to free an H atom 0.48 eV too high (18%). Some of the measured barriers count from H₂ dissolved in the oxide, which could move that first error by 0.1 eV (6%) either way. Those are all in Si, SiGe, SiC or SiO₂, and no other material's, passivant's or step's energy was checked. r²SCAN's anharmonic X–H stretches were on average 2.6% from 12 measured ones, some of them on free surfaces. That failed our check, as it did no better between like cases than predicting no change. Against 10 measured levels of dangling bonds at Si and SiC under SiO₂, HSE06 was 0.58 eV off on average (28% of the gap). That failed our check, as it did no better between like cases than predicting no change. On Si its +1/0 levels were on average 0.31 eV too low (28%), and its 0/−1 levels 0.13 eV too high (12%). On SiC those of a C adatom over a second-layer C, which may not be the measured centre, were 2.01 eV too high (62%). Against 46 measured levels of main-group defects in bulk crystals, placed in the middle of such stacks' channels, HSE06 gave a value for 43, and was 0.13 eV off on average (7% of the gap). That missed our marks, but beat predicting no change between like cases. Against 24 measured levels of transition metals placed likewise, HSE06 was 0.18 eV off on average (13% of the gap). That passed our check. Against 9 measured levels in insulators, which are less surely assigned, HSE06 gave a value for 7, and was 0.54 eV off on average (8% of the insulator's calculated gap), mostly too low. That missed our marks, but beat predicting no change between like cases. Against 36 measured valence offsets at insulators, HSE06 was 0.73 eV off on average (36% of their size), mostly too low. That missed our marks, but beat predicting no change between like cases. HSE06's isotropic hyperfine couplings were a median of 22% from 9 measured ones. That missed our marks, but beat predicting no change between like cases. For Al₂O₃ on In-terminated InP(001), the HSE06 barrier for electrons from the valence edge of InP into amorphous Al₂O₃, as a mean over its interfaces, is 0.16 eV (4%) over the median of 2 laboratories' measurements, which span 0.6 eV. On Al₂O₃ on In-terminated InP(001): The disorder of so small a cell leaves a built-in field of about 0.5 V/nm in the film, in HSE06, which shifts its levels with depth."], "members": [{"member": "2 F", "note": "In HSE06 these two charges are never the lowest together. Bare: In HSE06 these atoms have left their sites in the clean stack, by up to 1.7 Å: in charge +1, 0 and −1, In99. The energies and levels of such a charge include that rearrangement. Bare: In charge +1 the atoms ended in different forms in HSE06 and r²SCAN, so part of their difference is one of structure. With the passivant: In HSE06's charge −1 the stack has rebonded well beyond the defect, and an atom over 5 Å away has moved by over 1 Å. Its energy and levels include that rearrangement.", "HSE06": 1.42, "TASK": 1.3, "r²SCAN": 1.06}, {"member": "2 H", "note": "In HSE06's charge +3 the passivant has left the defect's own atoms, and bonds to P94 and P96. In HSE06's charge +2 the passivant has left the defect's own atoms, and bonds to P94 and P96. In HSE06's charge +1 the passivant has left the defect's own atoms, and bonds to P94 and P96. In HSE06's charge 0 the passivant has left the defect's own atoms, and bonds to P94 and P96. In HSE06's charge −1 the passivant has left the defect's own atoms, and bonds to P94 and P96. Bare: In HSE06 these atoms have left their sites in the clean stack, by up to 1.7 Å: in charge +1, 0 and −1, In99. The energies and levels of such a charge include that rearrangement. Bare: In charge +1 the atoms ended in different forms in HSE06 and r²SCAN, so part of their difference is one of structure. With the passivant: In HSE06 these atoms have left their sites in the clean stack, by up to 1.7 Å: in charge +3, +2, +1, 0 and −1, In99. The energies and levels of such a charge include that rearrangement. With the passivant: In charge +2 the atoms ended in different forms in HSE06 and r²SCAN, so part of their difference is one of structure.", "HSE06": 1.23, "HISS": 1.46, "TASK": 1.09}, {"member": "F", "note": "In HSE06 these two charges are never the lowest together. Bare: In HSE06 these atoms have left their sites in the clean stack, by up to 1.7 Å: in charge +1, 0 and −1, In99. The energies and levels of such a charge include that rearrangement. Bare: In charge +1 the atoms ended in different forms in HSE06 and r²SCAN, so part of their difference is one of structure. With the passivant: In HSE06 these atoms have left their sites in the clean stack, by up to 1.6 Å: in charge +1, −1 and −2, F263 and In99; in charge 0, In99. The energies and levels of such a charge include that rearrangement. With the passivant: In HSE06's charge 0, −1 and −2 the stack has rebonded well beyond the defect, and an atom over 5 Å away has moved by over 1 Å. Its energy and levels include that rearrangement.", "HSE06": 0.04}, {"member": "H", "note": "In HSE06 these two charges are never the lowest together. In HSE06's charge +4 the passivant has left the vacancy's neighbours, and bonds only to O111. That charge's energies and levels are those of the open vacancy with the passivant beside it. In HSE06's charge +2 the passivant has left the vacancy's neighbours, and bonds only to O113. That charge's energies and levels are those of the open vacancy with the passivant beside it. In HSE06's charge +1 the passivant has left the vacancy's neighbours, and bonds only to O113. That charge's energies and levels are those of the open vacancy with the passivant beside it. Bare: In HSE06 these atoms have left their sites in the clean stack, by up to 1.7 Å: in charge +1, 0 and −1, In99. The energies and levels of such a charge include that rearrangement. Bare: In charge +1 the atoms ended in different forms in HSE06 and r²SCAN, so part of their difference is one of structure. With the passivant: In HSE06 these atoms have left their sites in the clean stack, by up to 1.7 Å: in charge +4, +2, +1, 0, −1 and −2, In99. The energies and levels of such a charge include that rearrangement. With the passivant: In charge 0 the atoms ended in different forms in HSE06 and r²SCAN, so part of their difference is one of structure. With the passivant: In HSE06's charge −2 the stack has rebonded well beyond the defect, and an atom over 5 Å away has moved by over 1 Å. Its energy and levels include that rearrangement. ", "HSE06": 0.94, "HISS": 1.0, "r²SCAN": 0.56}, {"member": "O", "note": "In HSE06 these two charges are never the lowest together. Bare: In HSE06 these atoms have left their sites in the clean stack, by up to 1.7 Å: in charge +1, 0 and −1, In99. The energies and levels of such a charge include that rearrangement. Bare: In charge +1 the atoms ended in different forms in HSE06 and r²SCAN, so part of their difference is one of structure. With the passivant: In HSE06 these atoms have left their sites in the clean stack, by up to 1.6 Å: in charge +1 and −1, In99. The energies and levels of such a charge include that rearrangement. With the passivant: In charge +1 the atoms ended in different forms in HSE06 and r²SCAN, so part of their difference is one of structure.", "HSE06": 1.32, "HISS": 1.51, "TASK": 1.21, "r²SCAN": 0.97}]}, {"quantity": "the level +1/−1 with the passivant, in eV over the valence edge of InP", "methods_and_checks": ["Plane-wave PAW DFT, with waves that fade out about a cutoff of 510 eV and end at 561, the one k-point (¼, ¼, ¼) and 0.01 eV of Gaussian smearing. The meta-GGA r²SCAN and the screened hybrid HSE06 each relaxed all the atoms, at a fixed lattice. The learned potential PET-MAD proposed the forms. Each defect is in its lowest held charge, and a group such as OH is whole unless a note says otherwise. A layer's band edges are calculated apart, in the same functional on a k-mesh, and lined up by the potential at its inner atoms. They are the bulk material's, and lack a thin layer's confinement, though a monolayer's are those of the lone sheet. A crystal's have r²SCAN's shift from spin–orbit coupling, which nothing else has, and a glass's lie in the tails of its bands. Against 10 measured activation energies of H₂'s reaction with dangling bonds and of the H's loss, with zero-point terms, HSE06 was 0.35 eV off on average (16% of their size). That missed our marks, but beat predicting no change between like cases. The others' mean misses were: HISS 0.36 eV (17%), r²SCAN 0.39 eV (18%). At the Si and Ge of a channel, its barriers counted from H₂ in the gas were on average 0.33 eV too low (21%), and its energies to free an H atom 0.48 eV too high (18%). Some of the measured barriers count from H₂ dissolved in the oxide, which could move that first error by 0.1 eV (6%) either way. Those are all in Si, SiGe, SiC or SiO₂, and no other material's, passivant's or step's energy was checked. r²SCAN's anharmonic X–H stretches were on average 2.6% from 12 measured ones, some of them on free surfaces. That failed our check, as it did no better between like cases than predicting no change. Against 10 measured levels of dangling bonds at Si and SiC under SiO₂, HSE06 was 0.58 eV off on average (28% of the gap). That failed our check, as it did no better between like cases than predicting no change. On Si its +1/0 levels were on average 0.31 eV too low (28%), and its 0/−1 levels 0.13 eV too high (12%). On SiC those of a C adatom over a second-layer C, which may not be the measured centre, were 2.01 eV too high (62%). Against 46 measured levels of main-group defects in bulk crystals, placed in the middle of such stacks' channels, HSE06 gave a value for 43, and was 0.13 eV off on average (7% of the gap). That missed our marks, but beat predicting no change between like cases. Against 24 measured levels of transition metals placed likewise, HSE06 was 0.18 eV off on average (13% of the gap). That passed our check. Against 9 measured levels in insulators, which are less surely assigned, HSE06 gave a value for 7, and was 0.54 eV off on average (8% of the insulator's calculated gap), mostly too low. That missed our marks, but beat predicting no change between like cases. Against 36 measured valence offsets at insulators, HSE06 was 0.73 eV off on average (36% of their size), mostly too low. That missed our marks, but beat predicting no change between like cases. HSE06's isotropic hyperfine couplings were a median of 22% from 9 measured ones. That missed our marks, but beat predicting no change between like cases. For Al₂O₃ on In-terminated InP(001), the HSE06 barrier for electrons from the valence edge of InP into amorphous Al₂O₃, as a mean over its interfaces, is 0.16 eV (4%) over the median of 2 laboratories' measurements, which span 0.6 eV. On Al₂O₃ on In-terminated InP(001): The disorder of so small a cell leaves a built-in field of about 0.5 V/nm in the film, in HSE06, which shifts its levels with depth."], "members": [{"member": "2 F", "note": "Bare: In HSE06 these atoms have left their sites in the clean stack, by up to 1.7 Å: in charge +1, 0 and −1, In99. The energies and levels of such a charge include that rearrangement. Bare: In charge +1 the atoms ended in different forms in HSE06 and r²SCAN, so part of their difference is one of structure. With the passivant: In HSE06's charge −1 the stack has rebonded well beyond the defect, and an atom over 5 Å away has moved by over 1 Å. Its energy and levels include that rearrangement.", "HSE06": 1.0}, {"member": "O", "note": "Bare: In HSE06 these atoms have left their sites in the clean stack, by up to 1.7 Å: in charge +1, 0 and −1, In99. The energies and levels of such a charge include that rearrangement. Bare: In charge +1 the atoms ended in different forms in HSE06 and r²SCAN, so part of their difference is one of structure. With the passivant: In HSE06 these atoms have left their sites in the clean stack, by up to 1.6 Å: in charge +1 and −1, In99. The energies and levels of such a charge include that rearrangement. With the passivant: In charge +1 the atoms ended in different forms in HSE06 and r²SCAN, so part of their difference is one of structure.", "HSE06": 1.06, "HISS": 1.28, "TASK": 0.97, "r²SCAN": 0.74}]}, {"quantity": "the level 0/−1 with the passivant, in eV over the valence edge of InP", "methods_and_checks": ["Plane-wave PAW DFT, with waves that fade out about a cutoff of 510 eV and end at 561, the one k-point (¼, ¼, ¼) and 0.01 eV of Gaussian smearing. The meta-GGA r²SCAN and the screened hybrid HSE06 each relaxed all the atoms, at a fixed lattice. The learned potential PET-MAD proposed the forms. Each defect is in its lowest held charge, and a group such as OH is whole unless a note says otherwise. A layer's band edges are calculated apart, in the same functional on a k-mesh, and lined up by the potential at its inner atoms. They are the bulk material's, and lack a thin layer's confinement, though a monolayer's are those of the lone sheet. A crystal's have r²SCAN's shift from spin–orbit coupling, which nothing else has, and a glass's lie in the tails of its bands. Against 10 measured activation energies of H₂'s reaction with dangling bonds and of the H's loss, with zero-point terms, HSE06 was 0.35 eV off on average (16% of their size). That missed our marks, but beat predicting no change between like cases. The others' mean misses were: HISS 0.36 eV (17%), r²SCAN 0.39 eV (18%). At the Si and Ge of a channel, its barriers counted from H₂ in the gas were on average 0.33 eV too low (21%), and its energies to free an H atom 0.48 eV too high (18%). Some of the measured barriers count from H₂ dissolved in the oxide, which could move that first error by 0.1 eV (6%) either way. Those are all in Si, SiGe, SiC or SiO₂, and no other material's, passivant's or step's energy was checked. r²SCAN's anharmonic X–H stretches were on average 2.6% from 12 measured ones, some of them on free surfaces. That failed our check, as it did no better between like cases than predicting no change. Against 10 measured levels of dangling bonds at Si and SiC under SiO₂, HSE06 was 0.58 eV off on average (28% of the gap). That failed our check, as it did no better between like cases than predicting no change. On Si its +1/0 levels were on average 0.31 eV too low (28%), and its 0/−1 levels 0.13 eV too high (12%). On SiC those of a C adatom over a second-layer C, which may not be the measured centre, were 2.01 eV too high (62%). Against 46 measured levels of main-group defects in bulk crystals, placed in the middle of such stacks' channels, HSE06 gave a value for 43, and was 0.13 eV off on average (7% of the gap). That missed our marks, but beat predicting no change between like cases. Against 24 measured levels of transition metals placed likewise, HSE06 was 0.18 eV off on average (13% of the gap). That passed our check. Against 9 measured levels in insulators, which are less surely assigned, HSE06 gave a value for 7, and was 0.54 eV off on average (8% of the insulator's calculated gap), mostly too low. That missed our marks, but beat predicting no change between like cases. Against 36 measured valence offsets at insulators, HSE06 was 0.73 eV off on average (36% of their size), mostly too low. That missed our marks, but beat predicting no change between like cases. HSE06's isotropic hyperfine couplings were a median of 22% from 9 measured ones. That missed our marks, but beat predicting no change between like cases. For Al₂O₃ on In-terminated InP(001), the HSE06 barrier for electrons from the valence edge of InP into amorphous Al₂O₃, as a mean over its interfaces, is 0.16 eV (4%) over the median of 2 laboratories' measurements, which span 0.6 eV. On Al₂O₃ on In-terminated InP(001): The disorder of so small a cell leaves a built-in field of about 0.5 V/nm in the film, in HSE06, which shifts its levels with depth."], "members": [{"member": "2 F", "note": "In HSE06 these two charges are never the lowest together. Bare: In HSE06 these atoms have left their sites in the clean stack, by up to 1.7 Å: in charge +1, 0 and −1, In99. The energies and levels of such a charge include that rearrangement. Bare: In charge +1 the atoms ended in different forms in HSE06 and r²SCAN, so part of their difference is one of structure. With the passivant: In HSE06's charge −1 the stack has rebonded well beyond the defect, and an atom over 5 Å away has moved by over 1 Å. Its energy and levels include that rearrangement."}, {"member": "2 H", "note": "In HSE06's charge +3 the passivant has left the defect's own atoms, and bonds to P94 and P96. In HSE06's charge +2 the passivant has left the defect's own atoms, and bonds to P94 and P96. In HSE06's charge +1 the passivant has left the defect's own atoms, and bonds to P94 and P96. In HSE06's charge 0 the passivant has left the defect's own atoms, and bonds to P94 and P96. In HSE06's charge −1 the passivant has left the defect's own atoms, and bonds to P94 and P96. Bare: In HSE06 these atoms have left their sites in the clean stack, by up to 1.7 Å: in charge +1, 0 and −1, In99. The energies and levels of such a charge include that rearrangement. Bare: In charge +1 the atoms ended in different forms in HSE06 and r²SCAN, so part of their difference is one of structure. With the passivant: In HSE06 these atoms have left their sites in the clean stack, by up to 1.7 Å: in charge +3, +2, +1, 0 and −1, In99. The energies and levels of such a charge include that rearrangement. With the passivant: In charge +2 the atoms ended in different forms in HSE06 and r²SCAN, so part of their difference is one of structure.", "HSE06": 1.39, "TASK": 1.27, "r²SCAN": 1.11}, {"member": "F", "note": "In HSE06 these two charges are never the lowest together. Bare: In HSE06 these atoms have left their sites in the clean stack, by up to 1.7 Å: in charge +1, 0 and −1, In99. The energies and levels of such a charge include that rearrangement. Bare: In charge +1 the atoms ended in different forms in HSE06 and r²SCAN, so part of their difference is one of structure. With the passivant: In HSE06 these atoms have left their sites in the clean stack, by up to 1.6 Å: in charge +1, −1 and −2, F263 and In99; in charge 0, In99. The energies and levels of such a charge include that rearrangement. With the passivant: In HSE06's charge 0, −1 and −2 the stack has rebonded well beyond the defect, and an atom over 5 Å away has moved by over 1 Å. Its energy and levels include that rearrangement."}, {"member": "H", "note": "In HSE06's charge +4 the passivant has left the vacancy's neighbours, and bonds only to O111. That charge's energies and levels are those of the open vacancy with the passivant beside it. In HSE06's charge +2 the passivant has left the vacancy's neighbours, and bonds only to O113. That charge's energies and levels are those of the open vacancy with the passivant beside it. In HSE06's charge +1 the passivant has left the vacancy's neighbours, and bonds only to O113. That charge's energies and levels are those of the open vacancy with the passivant beside it. Bare: In HSE06 these atoms have left their sites in the clean stack, by up to 1.7 Å: in charge +1, 0 and −1, In99. The energies and levels of such a charge include that rearrangement. Bare: In charge +1 the atoms ended in different forms in HSE06 and r²SCAN, so part of their difference is one of structure. With the passivant: In HSE06 these atoms have left their sites in the clean stack, by up to 1.7 Å: in charge +4, +2, +1, 0, −1 and −2, In99. The energies and levels of such a charge include that rearrangement. With the passivant: In charge 0 the atoms ended in different forms in HSE06 and r²SCAN, so part of their difference is one of structure. With the passivant: In HSE06's charge −2 the stack has rebonded well beyond the defect, and an atom over 5 Å away has moved by over 1 Å. Its energy and levels include that rearrangement. ", "HSE06": 1.41, "HISS": 1.71, "TASK": 1.37, "r²SCAN": 1.14}, {"member": "O", "note": "In HSE06 these two charges are never the lowest together. Bare: In HSE06 these atoms have left their sites in the clean stack, by up to 1.7 Å: in charge +1, 0 and −1, In99. The energies and levels of such a charge include that rearrangement. Bare: In charge +1 the atoms ended in different forms in HSE06 and r²SCAN, so part of their difference is one of structure. With the passivant: In HSE06 these atoms have left their sites in the clean stack, by up to 1.6 Å: in charge +1 and −1, In99. The energies and levels of such a charge include that rearrangement. With the passivant: In charge +1 the atoms ended in different forms in HSE06 and r²SCAN, so part of their difference is one of structure.", "HSE06": 0.79, "HISS": 1.06, "TASK": 0.74}]}, {"quantity": "the level +2/+1 with the passivant, in eV over the valence edge of InP", "methods_and_checks": ["Plane-wave PAW DFT, with waves that fade out about a cutoff of 510 eV and end at 561, the one k-point (¼, ¼, ¼) and 0.01 eV of Gaussian smearing. The meta-GGA r²SCAN and the screened hybrid HSE06 each relaxed all the atoms, at a fixed lattice. The learned potential PET-MAD proposed the forms. Each defect is in its lowest held charge, and a group such as OH is whole unless a note says otherwise. A layer's band edges are calculated apart, in the same functional on a k-mesh, and lined up by the potential at its inner atoms. They are the bulk material's, and lack a thin layer's confinement, though a monolayer's are those of the lone sheet. A crystal's have r²SCAN's shift from spin–orbit coupling, which nothing else has, and a glass's lie in the tails of its bands. Against 10 measured activation energies of H₂'s reaction with dangling bonds and of the H's loss, with zero-point terms, HSE06 was 0.35 eV off on average (16% of their size). That missed our marks, but beat predicting no change between like cases. The others' mean misses were: HISS 0.36 eV (17%), r²SCAN 0.39 eV (18%). At the Si and Ge of a channel, its barriers counted from H₂ in the gas were on average 0.33 eV too low (21%), and its energies to free an H atom 0.48 eV too high (18%). Some of the measured barriers count from H₂ dissolved in the oxide, which could move that first error by 0.1 eV (6%) either way. Those are all in Si, SiGe, SiC or SiO₂, and no other material's, passivant's or step's energy was checked. r²SCAN's anharmonic X–H stretches were on average 2.6% from 12 measured ones, some of them on free surfaces. That failed our check, as it did no better between like cases than predicting no change. Against 10 measured levels of dangling bonds at Si and SiC under SiO₂, HSE06 was 0.58 eV off on average (28% of the gap). That failed our check, as it did no better between like cases than predicting no change. On Si its +1/0 levels were on average 0.31 eV too low (28%), and its 0/−1 levels 0.13 eV too high (12%). On SiC those of a C adatom over a second-layer C, which may not be the measured centre, were 2.01 eV too high (62%). Against 46 measured levels of main-group defects in bulk crystals, placed in the middle of such stacks' channels, HSE06 gave a value for 43, and was 0.13 eV off on average (7% of the gap). That missed our marks, but beat predicting no change between like cases. Against 24 measured levels of transition metals placed likewise, HSE06 was 0.18 eV off on average (13% of the gap). That passed our check. Against 9 measured levels in insulators, which are less surely assigned, HSE06 gave a value for 7, and was 0.54 eV off on average (8% of the insulator's calculated gap), mostly too low. That missed our marks, but beat predicting no change between like cases. Against 36 measured valence offsets at insulators, HSE06 was 0.73 eV off on average (36% of their size), mostly too low. That missed our marks, but beat predicting no change between like cases. HSE06's isotropic hyperfine couplings were a median of 22% from 9 measured ones. That missed our marks, but beat predicting no change between like cases. For Al₂O₃ on In-terminated InP(001), the HSE06 barrier for electrons from the valence edge of InP into amorphous Al₂O₃, as a mean over its interfaces, is 0.16 eV (4%) over the median of 2 laboratories' measurements, which span 0.6 eV. On Al₂O₃ on In-terminated InP(001): The disorder of so small a cell leaves a built-in field of about 0.5 V/nm in the film, in HSE06, which shifts its levels with depth."], "members": [{"member": "2 H", "note": "In HSE06 these two charges are never the lowest together. In HSE06's charge +3 the passivant has left the defect's own atoms, and bonds to P94 and P96. In HSE06's charge +2 the passivant has left the defect's own atoms, and bonds to P94 and P96. In HSE06's charge +1 the passivant has left the defect's own atoms, and bonds to P94 and P96. In HSE06's charge 0 the passivant has left the defect's own atoms, and bonds to P94 and P96. In HSE06's charge −1 the passivant has left the defect's own atoms, and bonds to P94 and P96. Bare: In HSE06 these atoms have left their sites in the clean stack, by up to 1.7 Å: in charge +1, 0 and −1, In99. The energies and levels of such a charge include that rearrangement. Bare: In charge +1 the atoms ended in different forms in HSE06 and r²SCAN, so part of their difference is one of structure. With the passivant: In HSE06 these atoms have left their sites in the clean stack, by up to 1.7 Å: in charge +3, +2, +1, 0 and −1, In99. The energies and levels of such a charge include that rearrangement. With the passivant: In charge +2 the atoms ended in different forms in HSE06 and r²SCAN, so part of their difference is one of structure.", "HISS": 0.53, "TASK": 0.1, "r²SCAN": 0.1}, {"member": "F", "note": "In HSE06 these two charges are never the lowest together. Bare: In HSE06 these atoms have left their sites in the clean stack, by up to 1.7 Å: in charge +1, 0 and −1, In99. The energies and levels of such a charge include that rearrangement. Bare: In charge +1 the atoms ended in different forms in HSE06 and r²SCAN, so part of their difference is one of structure. With the passivant: In HSE06 these atoms have left their sites in the clean stack, by up to 1.6 Å: in charge +1, −1 and −2, F263 and In99; in charge 0, In99. The energies and levels of such a charge include that rearrangement. With the passivant: In HSE06's charge 0, −1 and −2 the stack has rebonded well beyond the defect, and an atom over 5 Å away has moved by over 1 Å. Its energy and levels include that rearrangement.", "HSE06": 0.8}, {"member": "H", "note": "In HSE06 these two charges are never the lowest together. In HSE06's charge +4 the passivant has left the vacancy's neighbours, and bonds only to O111. That charge's energies and levels are those of the open vacancy with the passivant beside it. In HSE06's charge +2 the passivant has left the vacancy's neighbours, and bonds only to O113. That charge's energies and levels are those of the open vacancy with the passivant beside it. In HSE06's charge +1 the passivant has left the vacancy's neighbours, and bonds only to O113. That charge's energies and levels are those of the open vacancy with the passivant beside it. Bare: In HSE06 these atoms have left their sites in the clean stack, by up to 1.7 Å: in charge +1, 0 and −1, In99. The energies and levels of such a charge include that rearrangement. Bare: In charge +1 the atoms ended in different forms in HSE06 and r²SCAN, so part of their difference is one of structure. With the passivant: In HSE06 these atoms have left their sites in the clean stack, by up to 1.7 Å: in charge +4, +2, +1, 0, −1 and −2, In99. The energies and levels of such a charge include that rearrangement. With the passivant: In charge 0 the atoms ended in different forms in HSE06 and r²SCAN, so part of their difference is one of structure. With the passivant: In HSE06's charge −2 the stack has rebonded well beyond the defect, and an atom over 5 Å away has moved by over 1 Å. Its energy and levels include that rearrangement. ", "HSE06": 1.0, "HISS": 1.21, "TASK": 0.71, "r²SCAN": 0.67}]}, {"quantity": "the level +2/0 with the passivant, in eV over the valence edge of InP", "methods_and_checks": ["Plane-wave PAW DFT, with waves that fade out about a cutoff of 510 eV and end at 561, the one k-point (¼, ¼, ¼) and 0.01 eV of Gaussian smearing. The meta-GGA r²SCAN and the screened hybrid HSE06 each relaxed all the atoms, at a fixed lattice. The learned potential PET-MAD proposed the forms. Each defect is in its lowest held charge, and a group such as OH is whole unless a note says otherwise. A layer's band edges are calculated apart, in the same functional on a k-mesh, and lined up by the potential at its inner atoms. They are the bulk material's, and lack a thin layer's confinement, though a monolayer's are those of the lone sheet. A crystal's have r²SCAN's shift from spin–orbit coupling, which nothing else has, and a glass's lie in the tails of its bands. Against 10 measured activation energies of H₂'s reaction with dangling bonds and of the H's loss, with zero-point terms, HSE06 was 0.35 eV off on average (16% of their size). That missed our marks, but beat predicting no change between like cases. The others' mean misses were: HISS 0.36 eV (17%), r²SCAN 0.39 eV (18%). At the Si and Ge of a channel, its barriers counted from H₂ in the gas were on average 0.33 eV too low (21%), and its energies to free an H atom 0.48 eV too high (18%). Some of the measured barriers count from H₂ dissolved in the oxide, which could move that first error by 0.1 eV (6%) either way. Those are all in Si, SiGe, SiC or SiO₂, and no other material's, passivant's or step's energy was checked. r²SCAN's anharmonic X–H stretches were on average 2.6% from 12 measured ones, some of them on free surfaces. That failed our check, as it did no better between like cases than predicting no change. Against 10 measured levels of dangling bonds at Si and SiC under SiO₂, HSE06 was 0.58 eV off on average (28% of the gap). That failed our check, as it did no better between like cases than predicting no change. On Si its +1/0 levels were on average 0.31 eV too low (28%), and its 0/−1 levels 0.13 eV too high (12%). On SiC those of a C adatom over a second-layer C, which may not be the measured centre, were 2.01 eV too high (62%). Against 46 measured levels of main-group defects in bulk crystals, placed in the middle of such stacks' channels, HSE06 gave a value for 43, and was 0.13 eV off on average (7% of the gap). That missed our marks, but beat predicting no change between like cases. Against 24 measured levels of transition metals placed likewise, HSE06 was 0.18 eV off on average (13% of the gap). That passed our check. Against 9 measured levels in insulators, which are less surely assigned, HSE06 gave a value for 7, and was 0.54 eV off on average (8% of the insulator's calculated gap), mostly too low. That missed our marks, but beat predicting no change between like cases. Against 36 measured valence offsets at insulators, HSE06 was 0.73 eV off on average (36% of their size), mostly too low. That missed our marks, but beat predicting no change between like cases. HSE06's isotropic hyperfine couplings were a median of 22% from 9 measured ones. That missed our marks, but beat predicting no change between like cases. For Al₂O₃ on In-terminated InP(001), the HSE06 barrier for electrons from the valence edge of InP into amorphous Al₂O₃, as a mean over its interfaces, is 0.16 eV (4%) over the median of 2 laboratories' measurements, which span 0.6 eV. On Al₂O₃ on In-terminated InP(001): The disorder of so small a cell leaves a built-in field of about 0.5 V/nm in the film, in HSE06, which shifts its levels with depth."], "members": [{"member": "F", "note": "Bare: In HSE06 these atoms have left their sites in the clean stack, by up to 1.7 Å: in charge +1, 0 and −1, In99. The energies and levels of such a charge include that rearrangement. Bare: In charge +1 the atoms ended in different forms in HSE06 and r²SCAN, so part of their difference is one of structure. With the passivant: In HSE06 these atoms have left their sites in the clean stack, by up to 1.6 Å: in charge +1, −1 and −2, F263 and In99; in charge 0, In99. The energies and levels of such a charge include that rearrangement. With the passivant: In HSE06's charge 0, −1 and −2 the stack has rebonded well beyond the defect, and an atom over 5 Å away has moved by over 1 Å. Its energy and levels include that rearrangement.", "r²SCAN": 0.1}, {"member": "H", "note": "In HSE06's charge +4 the passivant has left the vacancy's neighbours, and bonds only to O111. That charge's energies and levels are those of the open vacancy with the passivant beside it. In HSE06's charge +2 the passivant has left the vacancy's neighbours, and bonds only to O113. That charge's energies and levels are those of the open vacancy with the passivant beside it. In HSE06's charge +1 the passivant has left the vacancy's neighbours, and bonds only to O113. That charge's energies and levels are those of the open vacancy with the passivant beside it. Bare: In HSE06 these atoms have left their sites in the clean stack, by up to 1.7 Å: in charge +1, 0 and −1, In99. The energies and levels of such a charge include that rearrangement. Bare: In charge +1 the atoms ended in different forms in HSE06 and r²SCAN, so part of their difference is one of structure. With the passivant: In HSE06 these atoms have left their sites in the clean stack, by up to 1.7 Å: in charge +4, +2, +1, 0, −1 and −2, In99. The energies and levels of such a charge include that rearrangement. With the passivant: In charge 0 the atoms ended in different forms in HSE06 and r²SCAN, so part of their difference is one of structure. With the passivant: In HSE06's charge −2 the stack has rebonded well beyond the defect, and an atom over 5 Å away has moved by over 1 Å. Its energy and levels include that rearrangement. ", "HSE06": 0.97, "HISS": 1.1, "TASK": 0.61}]}, {"quantity": "the level −1/−2 with the passivant, in eV over the valence edge of InP", "methods_and_checks": ["Plane-wave PAW DFT, with waves that fade out about a cutoff of 510 eV and end at 561, the one k-point (¼, ¼, ¼) and 0.01 eV of Gaussian smearing. The meta-GGA r²SCAN and the screened hybrid HSE06 each relaxed all the atoms, at a fixed lattice. The learned potential PET-MAD proposed the forms. Each defect is in its lowest held charge, and a group such as OH is whole unless a note says otherwise. A layer's band edges are calculated apart, in the same functional on a k-mesh, and lined up by the potential at its inner atoms. They are the bulk material's, and lack a thin layer's confinement, though a monolayer's are those of the lone sheet. A crystal's have r²SCAN's shift from spin–orbit coupling, which nothing else has, and a glass's lie in the tails of its bands. Against 10 measured activation energies of H₂'s reaction with dangling bonds and of the H's loss, with zero-point terms, HSE06 was 0.35 eV off on average (16% of their size). That missed our marks, but beat predicting no change between like cases. The others' mean misses were: HISS 0.36 eV (17%), r²SCAN 0.39 eV (18%). At the Si and Ge of a channel, its barriers counted from H₂ in the gas were on average 0.33 eV too low (21%), and its energies to free an H atom 0.48 eV too high (18%). Some of the measured barriers count from H₂ dissolved in the oxide, which could move that first error by 0.1 eV (6%) either way. Those are all in Si, SiGe, SiC or SiO₂, and no other material's, passivant's or step's energy was checked. r²SCAN's anharmonic X–H stretches were on average 2.6% from 12 measured ones, some of them on free surfaces. That failed our check, as it did no better between like cases than predicting no change. Against 10 measured levels of dangling bonds at Si and SiC under SiO₂, HSE06 was 0.58 eV off on average (28% of the gap). That failed our check, as it did no better between like cases than predicting no change. On Si its +1/0 levels were on average 0.31 eV too low (28%), and its 0/−1 levels 0.13 eV too high (12%). On SiC those of a C adatom over a second-layer C, which may not be the measured centre, were 2.01 eV too high (62%). Against 46 measured levels of main-group defects in bulk crystals, placed in the middle of such stacks' channels, HSE06 gave a value for 43, and was 0.13 eV off on average (7% of the gap). That missed our marks, but beat predicting no change between like cases. Against 24 measured levels of transition metals placed likewise, HSE06 was 0.18 eV off on average (13% of the gap). That passed our check. Against 9 measured levels in insulators, which are less surely assigned, HSE06 gave a value for 7, and was 0.54 eV off on average (8% of the insulator's calculated gap), mostly too low. That missed our marks, but beat predicting no change between like cases. Against 36 measured valence offsets at insulators, HSE06 was 0.73 eV off on average (36% of their size), mostly too low. That missed our marks, but beat predicting no change between like cases. HSE06's isotropic hyperfine couplings were a median of 22% from 9 measured ones. That missed our marks, but beat predicting no change between like cases. For Al₂O₃ on In-terminated InP(001), the HSE06 barrier for electrons from the valence edge of InP into amorphous Al₂O₃, as a mean over its interfaces, is 0.16 eV (4%) over the median of 2 laboratories' measurements, which span 0.6 eV. On Al₂O₃ on In-terminated InP(001): The disorder of so small a cell leaves a built-in field of about 0.5 V/nm in the film, in HSE06, which shifts its levels with depth."], "members": [{"member": "F", "note": "In HSE06 these two charges are never the lowest together. Bare: In HSE06 these atoms have left their sites in the clean stack, by up to 1.7 Å: in charge +1, 0 and −1, In99. The energies and levels of such a charge include that rearrangement. Bare: In charge +1 the atoms ended in different forms in HSE06 and r²SCAN, so part of their difference is one of structure. With the passivant: In HSE06 these atoms have left their sites in the clean stack, by up to 1.6 Å: in charge +1, −1 and −2, F263 and In99; in charge 0, In99. The energies and levels of such a charge include that rearrangement. With the passivant: In HSE06's charge 0, −1 and −2 the stack has rebonded well beyond the defect, and an atom over 5 Å away has moved by over 1 Å. Its energy and levels include that rearrangement.", "HISS": 2.0}, {"member": "H", "note": "In HSE06's charge +4 the passivant has left the vacancy's neighbours, and bonds only to O111. That charge's energies and levels are those of the open vacancy with the passivant beside it. In HSE06's charge +2 the passivant has left the vacancy's neighbours, and bonds only to O113. That charge's energies and levels are those of the open vacancy with the passivant beside it. In HSE06's charge +1 the passivant has left the vacancy's neighbours, and bonds only to O113. That charge's energies and levels are those of the open vacancy with the passivant beside it. Bare: In HSE06 these atoms have left their sites in the clean stack, by up to 1.7 Å: in charge +1, 0 and −1, In99. The energies and levels of such a charge include that rearrangement. Bare: In charge +1 the atoms ended in different forms in HSE06 and r²SCAN, so part of their difference is one of structure. With the passivant: In HSE06 these atoms have left their sites in the clean stack, by up to 1.7 Å: in charge +4, +2, +1, 0, −1 and −2, In99. The energies and levels of such a charge include that rearrangement. With the passivant: In charge 0 the atoms ended in different forms in HSE06 and r²SCAN, so part of their difference is one of structure. With the passivant: In HSE06's charge −2 the stack has rebonded well beyond the defect, and an atom over 5 Å away has moved by over 1 Å. Its energy and levels include that rearrangement. "}]}]}